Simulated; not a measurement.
{"formula": "KScVCl6", "space_group": "P-31c", "property": "relaxed structure and formation energy", "method": {"name": "r²SCAN+U+rVV10 (U = 1 eV on V)", "program": "dft", "known_error": "On oxides and halides with a U in our tests, it missed measured formation enthalpies by 0.03 eV per atom and volumes by 2% on average. Its competing phases and elements may have used any of our builds. Put on one zero, their energies agreed within 0.13 meV per atom in nine of ten, but about one magnetic run in fifty ended in another state."}, "notes": ["A learned potential took the relaxation's first steps, and DFT finished it. No distortion of lower symmetry was looked for, except any that an order of spins or orbitals brings, so the crystal may be unstable against one.", "The hull is built from a list of measured and predicted phases of these elements, in the same method. Most of those were relaxed by a learned potential and then loosely by DFT, which in a few left the potential's cell as it was.", "The energies of the metals with a U, and of O₂, F₂ and Cl₂, each have a shift that is fitted to measured formation enthalpies.", "The formation energy is relative to bcc K, hcp Sc (ferromagnetic in r²SCAN+rVV10, unlike the real metal; the moments lower that metal by about 40 meV per Sc atom), V's fitted energy and Cl₂'s fitted energy.", "Our list of phases has no other structure of this formula, so none was compared.", "In our tests on five chlorides and bromides, the gap in r²SCAN with a U was up to 1.5 eV too narrow.", "r²SCAN+U+rVV10 can choose the wrong magnetic order, or give one to a crystal that really has none."], "caution": "Some of these results are doubtful; see the notes after them.", "structure": {"cell": {"a": 6.425, "c": 13.624}, "sites": [["K", "2b", 0, 0, 0], ["Sc", "2c", "1/3", "2/3", 0.25], ["V", "2d", "2/3", "1/3", 0.25], ["Cl", "12i", -0.0003, 0.3653, 0.6455]], "relaxed_in": "r²SCAN+U+rVV10 (U = 1 eV on V)", "before_relaxation": {"source": "a calculated one from the Alexandria database", "space_group": "P-31c", "cell": {"a": 6.437, "c": 14.253}, "sites": [["K", "2b", 0, 0, 0], ["Sc", "2c", "1/3", "2/3", 0.25], ["V", "2d", "2/3", "1/3", 0.25], ["Cl", "12i", 0.0033, 0.367, 0.6498]]}}, "values": {"formation_energy_eV_per_atom": -2.132, "energy_above_hull_meV_per_atom": 6, "band_gap_eV": 2.25, "gap_is_direct": false, "least_direct_gap_eV": 2.28, "density_g_per_cm3": 2.37, "volume_Å3_per_atom": 27.06, "magnetic_order": "ferromagnetic", "kind_of_order_is_decided_in_this_method": false, "net_moment_μB_per_formula_unit": 3.0, "dimensions_of_bonding": 3, "is_polar": false, "nearest_neighbours_Å": {"Sc–Cl": 2.49, "V–Cl": 2.49, "K–Cl": 3.07}, "neighbours": {"K": "6 Cl at 3.07 Å [KCl₆ octahedron, angles 83 to 97°]", "Sc": "6 Cl at 2.49 Å [ScCl₆ octahedron, angles 84 to 95°]", "V": "6 Cl at 2.49 Å [VCl₆ octahedron, angles 84 to 95°]", "Cl": "1 Sc at 2.49 Å, 1 V at 2.49 Å (Sc–Cl–V 96°) and 1 K at 3.07 Å"}, "shortest_distances_of_other_pairs_Å": {"Sc–V": 3.71}, "lowest_mixture_of_other_formulas": [{"formula": "K3ScCl6", "space_group": "P2_1/c", "share_of_atoms": 0.37, "formation_energy_eV_per_atom": -2.371, "structure_is_from": "the Materials Project"}, {"formula": "VCl2", "space_group": "P-3m1", "share_of_atoms": 0.333, "formation_energy_eV_per_atom": -1.623, "structure_is_from": "the Materials Project"}, {"formula": "ScCl3", "space_group": "R-3", "share_of_atoms": 0.296, "formation_energy_eV_per_atom": -2.426, "structure_is_from": "the Materials Project"}], "energy_above_that_mixture_meV_per_atom": 6}, "notes_on_the_results": {"notes": ["The lowest orders that were compared lie within 1 meV per magnetic atom of each other, so in this method the crystal would order only below about 10 K, if at all, unless other pairs of spins couple more strongly.", "Through its 6 Cl, Sc shares edges with 3 V. Through its 6 Cl, V shares edges with 3 Sc. That count leaves out K.", "The relaxed crystal is itself among the listed phases, one from Alexandria.", "The magnetic order is undecided, since the lowest states are too close to rank with confidence.", "Occupations of the d shells' natural orbitals, out of 1 for each spin, with U = 1 eV on V: V, majority 0.99 × 2, 0.98, 0.16 × 2 and minority 0.13 × 2, 0.03 × 3.", "The band gap runs from the top of the valence bands at M in the majority spin to the bottom of the conduction bands at a point near k = (0.29, 0.29, 0.44) in the other. The least direct gap within one spin lies at Γ. Here k is in the reciprocal axes of the conventional cell."]}, "run_times": {"relaxation_and_ground_state": ["The learned potential PET-OMat, first guess at the structure, which DFT may not use (18 atoms): 11 s on 4 vCPUs (AMD EPYC).", "r²SCAN+U+rVV10 single point, 3 runs (18 atoms, 32 k-points, spin-polarised): from 24 s to 30 s (light settings) on 4 vCPUs (Intel Xeon), summing to 81 s.", "r²SCAN+U+rVV10 single point, 6 runs (spin-polarised): from 6 s (18 atoms, 108 k-points) to 25 s (36 atoms, 16 k-points, light settings) on 16 vCPUs, summing to 85 s.", "r²SCAN+U+rVV10 relaxation (18 atoms, 32 k-points, spin-polarised, 6 steps): 23 s on 16 vCPUs (Intel Xeon).", "r²SCAN+U+rVV10 single point (18 atoms, 32 k-points, light settings): 52 s on 4 vCPUs (Intel Xeon).", "r²SCAN+U+rVV10 single point with band energies, 2 runs (18 atoms, 108 k-points, spin-polarised): 26 s (bands at 44 k-points) and 36 s (bands at 40 k-points) on 16 vCPUs (Intel Xeon).", "Together these used 55 vCPU-minutes."]}}